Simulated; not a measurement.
{"formula": "Sc6RuIn2", "space_group": "P-62m", "property": "magnetic moments under pressure", "method": {"name": "r²SCAN, from cells of slightly less and more volume with the shape and atoms relaxed, at 0 K", "program": "dft", "known_error": "In our tests of r²SCAN on three strongly magnetic metals, the net moment's fall with pressure was within 12% of the measured one in two of them, but three times too small in YFe₂, and in 29 crystals whose d ln m/d ln V was 1 or more, another meta-GGA found no magnetic order in half, and typically differed by a factor of two in the rest."}, "caution": "Some of these results are doubtful; see the notes after them.", "values": {"log_moment_slope_with_log_volume": -1.3, "hydrostatic_bulk_modulus_GPa": 70.7}, "structure": {"cell": {"a": 8.111, "c": 3.57}, "sites": [["Sc", "3f", 0.3879, 0, 0], ["Sc", "3g", 0.7584, 0, 0.5], ["Ru", "1a", 0, 0, 0], ["In", "2d", "1/3", "2/3", 0.5]], "relaxed_in": "r²SCAN", "starting_structure": "a calculated one from the Alexandria database"}, "ground_state": {"method": "r²SCAN", "program": "dft", "energy_above_hull_meV_per_atom": 41, "magnetic_order": "ferromagnetic"}, "notes_on_the_results": {"notes": ["With 2% less and more volume (steps of 0.02 in ln V), and the shape and atoms relaxed, in the same magnetic order, the pressure changes by +1.45 and −1.38 GPa, which is a bulk modulus of 70.7 GPa. Each 1% of volume changes a by 0.26% and c by 0.49%.", "The integral of the spin density's size, which is 0.30 μB per atom, changes by +2.95% when squeezed and by −2.26% when stretched, so d ln m/d ln V is −1.30. The net moment changes by +0.209 and −0.104 μB per formula unit.", "Its elastic constants didn't settle whether the structure is mechanically stable, and these results are for it with its symmetry kept.", "The remaining notes are on the crystal's structure and ground state.", "DFT often gives a metal weak moments that the real one lacks, so this one's may not be real."]}, "run_times": {"this_property": ["r²SCAN relaxation in a fixed cell, 7 runs (9 atoms, 504 k-points, spin-polarised): from 44 s (2 steps) to 1.7 min (3 steps) on 16 vCPUs, summing to 7.2 min."]}}